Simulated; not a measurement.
{"formula": "LaMnO4", "space_group": "P2_1/c", "property": "band gap and magnetic moments under pressure", "method": {"name": "r²SCAN+U (U = 1.7 eV on Mn), from cells of slightly less and more volume with the shape and atoms relaxed, at 0 K", "program": "dft", "known_error": "In our tests of r²SCAN on nine mostly stiff crystals without moments, the gap's dE/d ln V was on average 1.0 eV from the measured one and its dE/dP 7 meV per GPa, though a soft crystal's error per GPa can be many times that, and those tests say nothing of a magnet's slopes."}, "notes": ["The remaining notes are on the crystal's structure and ground state.", "In our tests on oxides, the gap in r²SCAN with a U missed measured ones by 0.5 eV on average, and was about as often too wide as too narrow.", "r²SCAN+U can choose the wrong magnetic order, or give one to a crystal that really has none."], "caution": "Some of these results are doubtful; see the notes after them.", "structure": {"cell": {"a": 6.666, "b": 7.257, "c": 8.381, "beta": 125.89}, "sites": [["La", "4e", 0.1794, 0.1558, 0.2807], ["Mn", "4e", 0.311, 0.6645, 0.1988], ["O", "4e", 0.1043, 0.6598, 0.6102], ["O", "4e", 0.1821, 0.0015, 0.7525], ["O", "4e", 0.3423, 0.6105, 0.0185], ["O", "4e", 0.394, 0.218, 0.1209]], "relaxed_in": "r²SCAN+U (U = 1.7 eV on Mn)", "starting_structure": "a guess, made by putting other elements into another crystal's structure, and relaxing or resizing it with learned potentials"}, "values": {"gap_slope_with_pressure_meV_per_GPa": -4.4, "gap_slope_with_log_volume_eV": 0.46, "least_direct_gap_slope_with_log_volume_eV": 0.43, "log_moment_slope_with_log_volume": 0.14, "hydrostatic_bulk_modulus_GPa": 103}, "ground_state": {"method": "r²SCAN+U", "program": "dft", "energy_above_hull_meV_per_atom": 61, "band_gap_eV": 1.57, "magnetic_order": "ferromagnetic", "kind_of_order_is_decided_in_this_method": false}, "notes_on_the_results": {"notes": ["With 2% less and more volume (steps of 0.02 in ln V), and the shape and atoms relaxed, in the same magnetic order, the pressure changes by +2.17 and −1.97 GPa, which is a bulk modulus of 103 GPa. Each 1% of volume changes a by 0.25%, b by 0.36% and c by 0.25%, and the angles too.", "The r²SCAN+U gap changes by −8 meV when squeezed and by +10 meV when stretched, so dE/d ln V is 0.46 eV and dE/dP is −4.4 meV per GPa.", "The least direct gap changes by −7 meV when squeezed and by +10 meV when stretched, so its dE/d ln V is 0.43 eV and its dE/dP is −4.1 meV per GPa.", "The integral of the spin density's size, which is 0.39 μB per atom, changes by −0.29% when squeezed and by +0.29% when stretched, so d ln m/d ln V is 0.14. The net moment doesn't change.", "A slope of under 1 eV in the volume is within the method's error, so even its sign is unsure.", "The remaining notes are on the crystal's structure and ground state.", "The magnetic order is undecided, since the lowest states are too close to rank with confidence.", "The gap depends on the order: in r²SCAN+U and on the same k-points, another state, with opposed spins and no net moment, has a gap that is 0.28 eV wider."]}, "run_times": {"this_property": ["r²SCAN+U relaxation in a fixed cell, 9 runs (24 atoms, 126 k-points, spin-polarised): from 30 s (1 step) to 78 s (5 steps) on 16 vCPUs (AMD EPYC), summing to 8.7 min.", "r²SCAN+U single point with band energies, 3 runs (24 atoms, 126 k-points, bands at 60 k-points, spin-polarised): 33 to 41 s each on 16 vCPUs (AMD EPYC), summing to 1.9 min.", "Together these used 2.8 vCPU-hours."]}}